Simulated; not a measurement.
{"step": "cyclo[CH2CH2CH2CH2CH2]* → cyclo[CH2CH2CH2CH2CH]* + H*", "face": "TaSi₂(10-12)", "about": "Part of a network of reactions for the thermal atomic layer deposition of TaSi2 on itself. The slab was cut from the crystal at rev-vdW-DF2's lattice (a = 4.800, c = 6.586 Å), and is 7.6 Å thick, with its lowest 52% of atoms held and Si outermost. In rev-vdW-DF2 it had the lowest surface energy of 24 endings of 6 low-index faces that aren't polar, each in its smallest cell, at chemical potentials midway between those of the film's equilibria with its two neighbouring solids. In rev-vdW-DF2's tests of this slab with Cl, CO and an adatom, a finer k-mesh than the energies' moved an energy of adsorption by up to 0.009 eV (0.6%), a wider cell (where the site was the same) by 0.01 eV (0.7%), and more held layers by 0.06 eV (3.8%), where the percentages are of those energies' mean size.", "method": "Plane-wave PAW DFT in our DFT code. rev-vdW-DF2 made the structures and vibrations, from starts that learned potentials proposed, and r²SCAN+rVV10, optB88-vdW and RPBE are single points on those structures. optB88-vdW is close kin to rev-vdW-DF2, so their agreement shows little, and RPBE has no dispersion, so it binds large fragments too weakly. A star marks what is adsorbed. Each fragment is alone in its cell on a clean face, where a film that grows is crowded and rough. Energies are electronic, with no zero-point energy unless they say so. The slab is Ta27Si60, with its lowest 45 atoms held, in a cell of 1.53 nm² by 25 Å, with a dipole correction. Its k-mesh is 2×2 shifted for structures and 3×3 shifted for energies, which are extrapolated from a Gaussian smearing of 0.2 eV. Each energy had a search for lower electronic states. rev-vdW-DF2's also tested for a magnet, and the other methods have spin only where it found one. Wavenumbers are with the slab held still, so by the reduced mass the stretch of a bond to one of its atoms is too low, by up to about half where that atom is much the lighter. Reactants and products are each at their lowest found, and apart, from runs that aren't among those timed here. Free molecules and solids were relaxed in rev-vdW-DF2 too, in cells and meshes of their own, and each method has one cutoff for them and the slab. Atoms count as bonded within 1.22 times the sum of their covalent radii plus 0.1 Å, and hollows of different stacking aren't told apart.", "search": "The learned potential PET-MAD began 18 scans and 40 guesses with the bonds half made, and refined the lowest, which it also tried at 24 other places. Another learned potential climbed from 32 copies of the lowest tops. DFT tried 3 of the lowest paths, and a lower one may exist. Moves between sites and conformers are taken to be faster than the step. One calculator jumped between all these structures, which is the likely cause of any warning on its trajectory's energy.", "known_errors": ["Against 15 barriers of small molecules on Ru, Rh, Ir and NiAl, derived from measurements (three are those of functionals that match molecular beams, one of them RPBE), the mean absolute error was 0.41 eV (46% of the mean size) in rev-vdW-DF2, 0.50 (55%) in r²SCAN+rVV10, 0.35 (39%) in optB88-vdW and 0.16 (18%) in RPBE. On average rev-vdW-DF2 put the 7 from the gas 0.56 eV (77%) too low, the 5 splittings on the surface 0.29 eV (31%) too low and the 3 recombinations 0.28 eV (22%) too high. In rev-vdW-DF2, 29 differences between them of over 0.2 eV (0.87 on average) were 58% off, and 86% had the right sign. So rev-vdW-DF2 missed our pass mark (0.2 eV and 25%, with differences under 50% off and 85% right in sign). RPBE met it. Trends between faces are barely tested. No measured case had a halogen, a precursor or a large ligand, or was on Mo or a silicide.", "A random 162 steps were searched again on PET-MAD alone, about three times as hard and from another seed. In rev-vdW-DF2 its top was over 0.1 eV lower (about 14% of a typical barrier) in 24, and that much higher in 11. Only 10 of the lower ones were converged saddles that lead to the products, and those were at most 0.5 eV lower.", "As a test of the program alone, VASP made r²SCAN+rVV10 single points on the same structures for 1099 steps of smaller fragments without spin. Its barriers differed from our DFT code's by a mean 0.004 eV (0.6% of their mean size), and by at most 0.03."], "outcome": "The top is a saddle that was converged on DFT's forces, with a negative curvature along its mode. DFT relaxations from its two sides gave the structures before and after it. Those could stop at 0.05 eV/Å, so either may be a shelf and no true minimum.", "top_above_the_reactants_eV": {"rev-vdW-DF2": 1.22, "r²SCAN+rVV10": 1.22, "optB88-vdW": 1.31, "RPBE": 1.55, "range": "0.33 eV, 25% of their mean size (0.09 eV without RPBE)"}, "top_above_the_free_molecule_eV": {"rev-vdW-DF2": 0.78, "r²SCAN+rVV10": 0.79, "optB88-vdW": 0.78, "RPBE": 1.77, "range": "0.99 eV, 96% of their mean size (0.01 eV without RPBE)", "signs": "agree"}, "reaction_energy_eV": {"rev-vdW-DF2": -0.22, "r²SCAN+rVV10": -0.4, "optB88-vdW": -0.11, "RPBE": 0.15, "range": "0.55 eV, 250% of their mean size (0.29 eV without RPBE)", "signs": "differ, but only by RPBE's"}, "rates": {"about": "By transition-state theory, at kT/h over the highest in free energy of the top and the two sides, with no tunnelling, diffusion or count of equivalent paths. Where two fragments meet, a constant is per site, and is to be multiplied by both coverages. The adsorbate's atoms vibrate harmonically on a rigid slab, with imaginary modes and those under 50 cm⁻¹ raised to that, which understates the entropy of what is loosely bound.", "°C": [200, 300, 400], "forward": {"rev-vdW-DF2_zero_point_change_to_the_top_eV": -0.16, "rev-vdW-DF2_prefactor_over_the_top_at_300_°C_per_s": "3.7e+11", "log10_rate_constant_per_s": {"rev-vdW-DF2": [0.3, 2.3, 3.7], "r²SCAN+rVV10": [0.2, 2.2, 3.6], "optB88-vdW": [-0.7, 1.4, 3.0], "RPBE": [-3.3, -0.6, 1.2], "range": [3.6, 2.9, 2.5], "range_without_RPBE": [1.0, 0.9, 0.7]}}, "backward": {"rev-vdW-DF2_zero_point_change_to_the_top_eV": -0.05, "rev-vdW-DF2_prefactor_over_the_top_at_300_°C_per_s": "3.4e+13", "log10_rate_constant_per_s": {"rev-vdW-DF2": [-1.4, 1.3, 3.2], "r²SCAN+rVV10": [-3.4, -0.4, 1.8], "optB88-vdW": [-1.2, 1.5, 3.3], "RPBE": [-0.9, 1.7, 3.5], "range": [2.5, 2.1, 1.7], "range_without_RPBE": [2.2, 1.9, 1.5]}}, "from_the_gas": {"about": "Of an ideal gas that is trapped at every collision, and then either leaves or takes this step, on 15 sites a nm².", "collisions_per_site_and_s_at_10_Pa": [9600.0, 8800.0, 8100.0], "log10_chance_per_collision": {"rev-vdW-DF2": [-11.1, -9.8, -8.8], "r²SCAN+rVV10": [-11.2, -9.8, -8.8], "optB88-vdW": [-11.1, -9.8, -8.8], "RPBE": [-21.6, -18.4, -16.1], "range": [10.5, 8.6, 7.3], "range_without_RPBE": [0.1, 0.0, 0.0]}}}, "in_rev-vdW-DF2": {"apart": {"cyclo[CH2CH2CH2CH2CH2]*": "no bond to the slab", "cyclo[CH2CH2CH2CH2CH]*": "C to 1 Si and 1 Ta; H to 1 Ta", "H*": "H to 1 Si and 1 Ta"}, "along_the_path": {"before": {"eV_against_the_top_on_the_structures_mesh": -1.12, "parting_C13–H14_Å": 1.11, "bonded": "no bond to the slab"}, "top": {"eV_against_the_top_on_the_structures_mesh": 0.0, "parting_C13–H14_Å": 1.79, "bonded": "C to 1 Ta; H to 1 Si and 1 Ta"}, "after": {"eV_against_the_top_on_the_structures_mesh": -0.08, "parting_C13–H14_Å": 2.35, "bonded": "C to 1 Ta; H to 1 Si and 1 Ta"}}, "at_the_top": {"bonds_to_the_slab_Å": {"C13–Ta(s)": [2.6], "H14–Si(s)": [1.74], "H14–Ta(s)": [1.91]}, "own_bonds_Å": {"C1–C4": 1.53, "C4–C7": 1.55, "C7–C10": 1.55, "C1–C13": 1.53, "C10–C13": 1.54}, "bader_charge_e": -0.6, "bader_charges_e": {"C1": 0.03, "C4": 0.03, "C7": 0.03, "C10": 0.03, "C13": -0.24}, "work_function_eV": {"clean": 4.94, "with_it": 4.56}, "d_band_centre_of_the_bonded_atoms_when_clean_eV": 0.62, "largest_move_of_a_slab_atom_Å": 0.15, "wavenumbers_cm-1": "398i 42 51 76 81 162 175 219 399 592 691 713 745 803 855 881 893 902 986 997 1045 1049 1131 1143 1167 1189 1231 1258 1266 1293 1298 1417 1430 1440 1457 1503 2883 2912 2924 2941 2952 2957 2980 2984 2997", "structure_Å": "C1 0.00 0.00 2.66; H2 0.57 0.36 3.54; H3 -0.23 0.89 2.05; C4 -1.26 -0.74 3.12; H5 -1.72 -0.28 4.00; H6 -2.02 -0.71 2.32; C7 -0.81 -2.20 3.38; H8 -0.77 -2.42 4.46; H9 -1.52 -2.92 2.95; C10 0.60 -2.34 2.75; H11 1.37 -2.41 3.54; H12 0.69 -3.26 2.15; C13 0.85 -1.05 1.95; H14 -0.44 -1.58 0.82; H15 1.92 -0.79 1.93; Ta(s) 0.75 -1.25 -0.64; Si(s) -1.61 -2.48 -0.10"}}, "notes": ["In RPBE the reactant lies above the free molecule at this structure, so that method's rates here mean little.", "No barrier was sought between the gas and its adsorbed state."], "run_times": ["a search for a fragment's poses with the learned potential PET-MAD (102 atoms): 613 s on 16 vCPUs (Intel Xeon).", "a search for a step's saddles with the learned potential PET-MAD (102 atoms): 1,318 s on 16 vCPUs (AMD EPYC).", "rev-vdW-DF2 search for a saddle and its ends in our DFT code, with the learned potential PET-MAD choosing the steps (102 atoms): 1,111 s on 16 vCPUs (AMD EPYC).", "rev-vdW-DF2 relaxation of a slab in our DFT code (87 atoms): 36 s on 16 vCPUs (AMD EPYC).", "rev-vdW-DF2 single point on a slab in our DFT code, with a search for lower electronic states, 3 runs (87 to 102 atoms): 24 to 1,173 s each on 16 vCPUs (AMD EPYC, Intel Xeon).", "r²SCAN+rVV10 single point on a slab in our DFT code, with a search for lower electronic states, 2 runs (87 to 102 atoms): 135 to 473 s each on 16 vCPUs (AMD EPYC, Intel Xeon).", "optB88-vdW single point on a slab in our DFT code, with a search for lower electronic states, 2 runs (87 to 102 atoms): 43 to 78 s each on 16 vCPUs (AMD EPYC).", "RPBE single point on a slab in our DFT code, with a search for lower electronic states, 2 runs (87 to 102 atoms): 48 to 63 s each on 16 vCPUs (AMD EPYC).", "searches for saddles and their ends with a learned potential, and not DFT (102 atoms): 9 s on one shared H100.", "rev-vdW-DF2 force constants of an adsorbate by finite differences in our DFT code, 3 runs (102 atoms): 566 to 2,005 s each on 16 vCPUs (AMD EPYC, Intel Xeon)."]}